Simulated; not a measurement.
{"formula": "CaMgSn5", "space_group": "Cmmm", "property": "plasma frequency and Fermi velocity", "method": {"name": "r²SCAN", "program": "The DFT code and BoltzTraP2 26.3.1", "known_error": "In our tests on 28 metals, its plasma frequencies missed the measured ones by 13% in the median and were mostly too high, most of all in the magnets Fe and FeSn, at 1.7 and 2.6 times the measured."}, "notes": ["BoltzTraP2 interpolated the bands from 9097 irreducible k-points. The sums over the Fermi surface are at 300 K, without spin–orbit coupling. The plasma frequency is Drude's, unscreened. All electrons are taken to have one mean free path λ, which isn't calculated. Correlations that make electrons heavier are left out.", "The remaining notes are on the crystal's structure and ground state.", "r²SCAN puts grey tin, the reference for Sn, about 0.1 eV per atom too far below white tin, the metal (against the real difference in Mehl et al., arXiv:2010.07168). So a metal's formation energy can be about 0.1 eV too high for each Sn atom, as our fit to measured intermetallics also finds, with a wide scatter. That changes its energy above the hull only where elemental Sn is a competing phase."], "structure": {"cell": {"a": 6.31, "b": 9.628, "c": 6.424}, "sites": [["Ca", "2a", 0, 0, 0], ["Mg", "2c", 0.5, 0, 0.5], ["Sn", "2b", 0.5, 0, 0], ["Sn", "8m", 0.25, 0.25, 0.2674]], "relaxed_in": "r²SCAN", "starting_structure": "a calculated one from the Alexandria database"}, "values": {"plasma_frequency_eV": 5.78, "rms_fermi_velocity_1e5_m_per_s": 9.07, "resistivity_times_mean_free_path_1e-16_ohm_m2": 14.3, "lowest_plasma_frequency_eV": 4.74, "highest_plasma_frequency_eV": 6.43, "resistivity_times_mean_free_path_along_best_axis_1e-16_ohm_m2": 11.5, "resistivity_times_mean_free_path_along_worst_axis_1e-16_ohm_m2": 19.4}, "ground_state": {"method": "r²SCAN", "program": "dft", "energy_above_hull_meV_per_atom": 160, "magnetic_order": "none"}, "notes_on_the_results": {"notes": ["The plasma frequency is 6.43 eV along a, 6.03 along c and 4.74 along b, with a root mean square of 5.78. On their own k-mesh, these sums have 0.43 states per eV and atom at the Fermi level.", "The resistivity times λ is 11.5 × 10⁻¹⁶ Ω m² along a, 13.9 along c and 19.4 along b, with a harmonic mean of 14.3."]}, "run_times": {"this_property": ["r²SCAN single point with band energies (7 atoms, 240 k-points, bands at 76 k-points): 19 s on 4 vCPUs (Intel Xeon).", "r²SCAN single point with band energies, 13 runs (7 atoms, 240 k-points): from 6 s (bands at 320 k-points) to 1.8 min (bands at 3,032 k-points) on 16 vCPUs, summing to 6.8 min.", "BoltzTraP2, band interpolation and Boltzmann transport, 4 runs (7 atoms, 5 bands): from 8 s (76 irreducible k-points) to 18 s (1,199 irreducible k-points) on 4 vCPUs (Intel Xeon), summing to 48 s.", "BoltzTraP2, band interpolation and Boltzmann transport, 2 runs (7 atoms, 5 bands): 38 s (3,260 irreducible k-points) and 6.3 min (9,097 irreducible k-points) on 32 vCPUs.", "Together these used 5.6 vCPU-hours."]}}